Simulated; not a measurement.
{"material": "Mo(110) on YF₃(001) (β-YF₃ structure)", "family": "metal films on oxides and halides", "design": {"metal": "Mo(110)", "substrate": "YF3(001)"}, "interface": "Mo(110) on YF₃(001) (β-YF₃ structure)", "metal_structure": "bcc", "model": "A clean film on a clean face, at 0 K. It is strained to a common cell with at least six of its atoms to a layer, and never to a smaller one or a multiple of that, even where the two lattices match, so it usually meets the face at many different sites. The work of adhesion is the work to part them, or twice the metal's surface energy if that is less. The contact angle follows from it by the Young–Dupré equation.", "method": "r²SCAN+rVV10 with PAW at 450 eV, in the DFT code. The learned potential PET-MAD searched for the face's reconstruction and the film's placing, and DFT relaxed the lowest that it found, with the ceramic's lower half held and the film's outer layers rigid. There is no dipole correction. Each material's crystal and surface energy, and an insulator's band edges, were calculated once beforehand, and aren't among this design's timed runs.", "check_against_measurements": {"summary": "The work of adhesion was compared with published wetting, mostly read at second hand (Harding 1970, Ogino 1973, Li 1992, Gladkikh 2015, and others). Nearly all is of liquid drops, whose works were divided by 0.78, the median ratio of the liquids' measured tensions to the calculated surface energies. On 46 pairs, changes were 0.73 J/m² off, against 0.84 for predicting none, but changes of substrate alone were no better than predicting none, and Fe, Co and Ni on silica came out about 1 J/m² too low. So the least change is supported only for a change of metal. A single contact angle, fitted to all pairs, does better, at 0.60. Pairs that reacted in the laboratory were left out, though some are allowed here, such as Ti on MgO. The angle was not scored, and the height and the barrier are unchecked. Three pairs that were found later, on Y₂O₃ and BaTiO₃, were missed by 0.4 to 0.6 J/m², and leave those figures nearly as they are. Only 16 of the listed crystals were compared, so the rest are unchecked, as are films of Sb, Bi and compounds.", "properties": {"work of adhesion": {"bar": "missed, with an error in a change of 0.73 J/m² where at most 0.45 was allowed, and 73% of signs right where 80% were needed", "least_change_taken_as_resolved": "0.8 J/m²"}}, "failed": {"a work of adhesion's change between two substrates": "an error in a change of 0.68 J/m², against a bar of 0.45 and 0.60 for predicting no change"}}, "work_of_adhesion_J_per_m2": 0.92, "work_to_part_J_per_m2": 0.92, "work_to_part_before_sides_relax_J_per_m2": 1.41, "work_to_part_by_PET_MAD_J_per_m2": 0.61, "given_back_as_sides_relax_J_per_m2": {"film": 0.12, "ceramic": 0.37}, "contact_angle_degrees": 137, "metal_surface_energy_J_per_m2": 3.37, "ceramic_surface_energy_mean_of_both_faces_J_per_m2": 1.05, "first_layer_above_highest_ceramic_atom_angstrom": 2.07, "first_layer_to_nearest_ceramic_atom": {"Mo–F": {"least_angstrom": 2.16, "mean_angstrom": 2.84, "film_atoms": 12, "film_atoms_near_the_least": 6, "near_means_within_angstrom": 0.35}, "Mo–Y": {"least_angstrom": 3.19, "mean_angstrom": 3.53, "film_atoms": 12, "film_atoms_near_the_least": 6, "near_means_within_angstrom": 0.35}}, "in_the_top_angstrom_of_a_cell_of_the_bare_face": "3 F and 1 Y", "area_angstrom2": 87.0, "film_principal_strains": [0.0255, 0.0123], "angle_as_laid_between_film_shortest_in_plane_bond_and_face_shortest_repeat_degrees": 55.1, "k_mesh": [4, 2, 1], "electron_barrier_with_HSE06_edges_eV": 3.69, "ceramic_HSE06_gap_on_its_mesh_eV": 10.32, "barrier_range_over_the_middle_atoms_eV": 0.99, "barrier_definition": "The bulk's HSE06 conduction edge, lined up on the electrostatic potential at the slab's middle atoms, less the slab's r²SCAN+rVV10 Fermi level. The range is the span of those atoms' line-ups. That span is between single sites of a thin, relaxed slab, and isn't the mean's error. In 173 test designs the innermost atoms alone moved the mean by at most about 0.25 eV.", "bulk_HSE06_and_r2SCAN_edges_seconds_on_16_CPUs": 31, "crystals": ["YF₃ is indexed in Pnma, with a = 6.364 Å, b = 6.838 Å, c = 4.347 Å, as DFT relaxed it. It started from the Crystallography Open Database's entry 4124705, which PET-MAD relaxed first."], "structure_relaxed_by_PET_MAD": {"cell_angstrom": [[6.364, 0.0, 0.0], [0.0, 13.677, 0.0], [0.0, 0.0, 28.019]], "elements": ["F", "F", "F", "F", "F", "F", "Y", "Y", "Y", "Y", "F", "F", "F", "F", "F", "F", "F", "F", "F", "F", "F", "F", "Y", "Y", "Y", "Y", "F", "F", "F", "F", "F", "F", "F", "F", "F", "F", "F", "F", "Y", "Y", "Y", "Y", "F", "F", "F", "F", "F", "F", "F", "F", "F", "F", "F", "F", "Y", "Y", "Y", "Y", "F", "F", "F", "F", "F", "F", "Mo", "Mo", "Mo", "Mo", "Mo", "Mo", "Mo", "Mo", "Mo", "Mo", "Mo", "Mo", "Mo", "Mo", "Mo", "Mo", "Mo", "Mo", "Mo", "Mo", "Mo", "Mo", "Mo", "Mo", "Mo", "Mo", "Mo", "Mo", "Mo", "Mo", "Mo", "Mo", "Mo", "Mo", "Mo", "Mo", "Mo", "Mo", "Mo", "Mo", "Mo", "Mo", "Mo", "Mo", "Mo", "Mo", "Mo", "Mo"], "positions_angstrom": [[2.521, 3.184, 5.501], [2.521, 10.023, 5.501], [2.522, 0.232, 5.5], [2.522, 7.071, 5.5], [0.271, 5.128, 6.167], [0.271, 11.967, 6.167], [3.981, 1.709, 6.3], [3.981, 8.547, 6.3], [2.376, 5.128, 6.665], [2.376, 11.966, 6.665], [6.081, 1.709, 6.825], [6.081, 8.548, 6.825], [4.338, 3.858, 6.897], [4.338, 10.697, 6.897], [4.338, 6.398, 6.897], [4.338, 13.237, 6.897], [1.156, 3.779, 8.04], [1.156, 10.618, 8.04], [1.156, 6.478, 8.039], [1.156, 13.316, 8.039], [3.018, 1.71, 8.199], [3.018, 8.548, 8.199], [5.627, 5.129, 8.245], [5.627, 11.967, 8.245], [0.832, 1.71, 8.853], [0.832, 8.548, 8.853], [3.321, 5.129, 8.955], [3.321, 11.967, 8.955], [5.308, 2.987, 9.094], [5.308, 9.826, 9.094], [5.308, 0.432, 9.094], [5.308, 7.271, 9.094], [2.195, 2.991, 10.257], [2.136, 9.816, 10.288], [2.138, 0.441, 10.285], [2.196, 7.267, 10.256], [0.244, 5.129, 10.447], [0.178, 11.966, 10.418], [4.045, 1.703, 10.545], [4.046, 8.555, 10.546], [2.471, 5.129, 10.973], [2.363, 11.968, 10.985], [6.238, 1.74, 11.154], [6.238, 8.517, 11.155], [4.32, 3.852, 11.473], [4.249, 10.697, 11.384], [4.32, 6.406, 11.471], [4.251, 13.238, 11.382], [1.352, 3.873, 12.531], [1.14, 10.735, 12.53], [1.352, 6.386, 12.53], [1.137, 13.203, 12.525], [3.057, 1.692, 12.528], [3.058, 8.562, 12.53], [5.786, 5.13, 12.72], [5.535, 11.969, 12.748], [0.983, 1.671, 13.095], [0.985, 8.589, 13.095], [3.945, 5.131, 13.892], [3.479, 11.977, 13.623], [5.728, 3.046, 13.731], [5.414, 9.855, 13.646], [5.417, 0.403, 13.648], [5.731, 7.214, 13.732], [6.273, 16.664, 15.914], [7.827, 18.83, 16.007], [6.565, 11.988, 16.059], [8.114, 14.221, 16.057], [9.472, 16.472, 16.003], [4.61, 18.831, 15.915], [6.276, 7.307, 15.917], [8.112, 9.756, 16.055], [9.664, 11.984, 15.759], [4.948, 14.253, 15.871], [9.47, 7.502, 16.003], [4.948, 9.737, 15.869], [4.799, 16.553, 18.055], [6.398, 18.826, 18.084], [4.838, 11.99, 18.034], [6.412, 14.312, 18.044], [7.996, 16.54, 18.048], [9.568, 18.827, 18.058], [4.799, 7.425, 18.055], [6.41, 9.665, 18.044], [8.023, 11.987, 18.109], [9.629, 14.219, 18.057], [7.996, 7.437, 18.048], [9.628, 9.756, 18.057], [6.405, 16.549, 20.296], [7.996, 18.828, 20.296], [6.405, 11.99, 20.296], [7.996, 14.269, 20.296], [9.588, 16.549, 20.296], [4.814, 18.828, 20.296], [6.405, 7.431, 20.296], [7.996, 9.71, 20.296], [9.588, 11.99, 20.296], [4.814, 14.269, 20.296], [9.588, 7.431, 20.296], [4.814, 9.71, 20.296], [4.814, 16.549, 22.518], [6.405, 18.828, 22.518], [4.814, 11.99, 22.518], [6.405, 14.269, 22.518], [7.996, 16.549, 22.518], [9.588, 18.828, 22.518], [4.814, 7.431, 22.518], [6.405, 9.71, 22.518], [7.996, 11.99, 22.518], [9.588, 14.269, 22.518], [7.996, 7.431, 22.518], [9.588, 9.71, 22.518]]}, "structure_relaxed_by_DFT": {"cell_angstrom": [[6.364, 0.0, 0.0], [0.0, 13.677, 0.0], [0.0, 0.0, 28.019]], "elements": ["F", "F", "F", "F", "F", "F", "Y", "Y", "Y", "Y", "F", "F", "F", "F", "F", "F", "F", "F", "F", "F", "F", "F", "Y", "Y", "Y", "Y", "F", "F", "F", "F", "F", "F", "F", "F", "F", "F", "F", "F", "Y", "Y", "Y", "Y", "F", "F", "F", "F", "F", "F", "F", "F", "F", "F", "F", "F", "Y", "Y", "Y", "Y", "F", "F", "F", "F", "F", "F", "Mo", "Mo", "Mo", "Mo", "Mo", "Mo", "Mo", "Mo", "Mo", "Mo", "Mo", "Mo", "Mo", "Mo", "Mo", "Mo", "Mo", "Mo", "Mo", "Mo", "Mo", "Mo", "Mo", "Mo", "Mo", "Mo", "Mo", "Mo", "Mo", "Mo", "Mo", "Mo", "Mo", "Mo", "Mo", "Mo", "Mo", "Mo", "Mo", "Mo", "Mo", "Mo", "Mo", "Mo", "Mo", "Mo", "Mo", "Mo"], "positions_angstrom": [[2.521, 3.184, 5.501], [2.521, 10.023, 5.501], [2.522, 0.232, 5.5], [2.522, 7.071, 5.5], [0.271, 5.128, 6.167], [0.271, 11.967, 6.167], [3.981, 1.709, 6.3], [3.981, 8.547, 6.3], [2.376, 5.128, 6.665], [2.376, 11.966, 6.665], [6.081, 1.709, 6.825], [6.081, 8.548, 6.825], [4.338, 3.858, 6.897], [4.338, 10.697, 6.897], [4.338, 6.398, 6.897], [4.338, 13.237, 6.897], [1.156, 3.779, 8.04], [1.156, 10.618, 8.04], [1.156, 6.478, 8.039], [1.156, 13.316, 8.039], [3.018, 1.71, 8.199], [3.018, 8.548, 8.199], [5.627, 5.129, 8.245], [5.627, 11.967, 8.245], [0.832, 1.71, 8.853], [0.832, 8.548, 8.853], [3.321, 5.129, 8.955], [3.321, 11.967, 8.955], [5.308, 2.987, 9.094], [5.308, 9.826, 9.094], [5.308, 0.432, 9.094], [5.308, 7.271, 9.094], [2.212, 2.997, 10.228], [2.146, 9.816, 10.27], [2.147, 0.443, 10.268], [2.212, 7.262, 10.229], [0.268, 5.13, 10.402], [0.232, 11.967, 10.308], [4.052, 1.695, 10.551], [4.052, 8.565, 10.551], [2.502, 5.13, 10.988], [2.367, 11.969, 11.025], [6.254, 1.757, 11.112], [6.254, 8.504, 11.112], [4.339, 3.852, 11.433], [4.266, 10.704, 11.35], [4.339, 6.408, 11.432], [4.267, 13.233, 11.349], [1.383, 3.874, 12.496], [1.066, 10.731, 12.458], [1.383, 6.387, 12.496], [1.063, 13.208, 12.455], [3.042, 1.7, 12.491], [3.045, 8.559, 12.493], [5.822, 5.132, 12.669], [5.486, 11.97, 12.817], [0.975, 1.65, 13.083], [0.977, 8.612, 13.081], [4.028, 5.133, 13.848], [3.368, 11.975, 13.51], [5.749, 3.071, 13.673], [5.321, 9.808, 13.577], [5.322, 0.461, 13.577], [5.748, 7.196, 13.672], [6.266, 16.603, 15.905], [7.879, 18.822, 15.997], [6.468, 11.986, 16.009], [8.036, 14.226, 15.997], [9.447, 16.489, 15.945], [4.627, 18.823, 15.924], [6.265, 7.367, 15.907], [8.035, 9.744, 15.995], [9.564, 11.986, 15.738], [4.897, 14.21, 15.816], [9.447, 7.482, 15.946], [4.9, 9.758, 15.814], [4.758, 16.535, 18.014], [6.358, 18.823, 18.038], [4.789, 11.985, 18.009], [6.368, 14.27, 18.026], [7.951, 16.529, 18.028], [9.528, 18.824, 18.043], [4.758, 7.435, 18.015], [6.368, 9.701, 18.024], [7.989, 11.985, 18.077], [9.577, 14.225, 18.018], [7.951, 7.441, 18.028], [9.576, 9.746, 18.017], [6.366, 16.544, 20.228], [7.957, 18.824, 20.228], [6.366, 11.985, 20.228], [7.957, 14.265, 20.228], [9.548, 16.544, 20.228], [4.775, 18.824, 20.228], [6.366, 7.426, 20.228], [7.957, 9.706, 20.228], [9.548, 11.985, 20.228], [4.775, 14.265, 20.228], [9.548, 7.426, 20.228], [4.775, 9.706, 20.228], [4.775, 16.544, 22.451], [6.366, 18.824, 22.451], [4.775, 11.985, 22.451], [6.366, 14.265, 22.451], [7.957, 16.544, 22.451], [9.548, 18.824, 22.451], [4.775, 7.426, 22.451], [6.366, 9.706, 22.451], [7.957, 11.985, 22.451], [9.548, 14.265, 22.451], [7.957, 7.426, 22.451], [9.548, 9.706, 22.451]]}, "run_times": ["search of a film's placings with PET-MAD (112 atoms): 84 s on 16 vCPUs (AMD EPYC).", "r²SCAN+rVV10 relaxation of a slab, 5 runs (48 to 112 atoms): 56 to 601 s each on 16 vCPUs (AMD EPYC).", "r²SCAN+rVV10 levels of a slab (112 atoms): 59 s on 16 vCPUs (AMD EPYC)."]}